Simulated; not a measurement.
{"formula": "BaNd2ZnO5", "space_group": "I4/mcm", "property": "relaxed structure and ground state", "method": {"name": "BLYP", "program": "our DFT code", "in_general": "The crystal is relaxed with density functional theory in our DFT code, a plane-wave PAW code, using BLYP, a GGA functional, with spin. DFT starts from a learned potential's guess (PET-MAD or PET-OMat) where that lies near the starting structure, and from the starting structure too where the guess goes far. A few collinear magnetic orders are tried wherever a moment survives, and the relaxation keeps the starting symmetry unless such an order lowers it. All this is at 0 K, for perfectly ordered crystals, without zero-point energy, spin–orbit coupling, a Hubbard U or long-range dispersion forces.", "caveats": ["Holding 4f in the core can leave false steps in formation energy against La and Lu, which keep it in the valence. We haven't measured them in BLYP. A frozen 4f shell overstates the lanthanides' contraction. In our r²SCAN tests against measured cells, insulators' volumes were typically 2% too large with Pr or Nd and 1 to 2% too small with Dy to Tm, against 0.5% too large with Y, La or Lu.", "Our PAW files hold the 4f electrons of Nd in the core, as those of a trivalent ion, so its 4f moments and levels are left out unless a method treats that shell by name."]}, "notes": ["Nd is calculated as trivalent, with its 4f electrons held in the core, so their moment and levels are left out. Its PAW file is pslibrary's, regenerated by Quantum ESPRESSO 7.5's atomic code with an added f projector that was set by agreement with VASP.", "Holding 4f in the core can leave false steps in formation energy against La and Lu, which keep it in the valence. We haven't measured them in BLYP. A frozen 4f shell overstates the lanthanides' contraction. In our r²SCAN tests against measured cells, insulators' volumes were typically 2% too large with Pr or Nd and 1 to 2% too small with Dy to Tm, against 0.5% too large with Y, La or Lu."], "structure": {"cell": {"a": 6.909, "c": 11.818}, "sites": [["Ba", "4a", 0, 0, 0.25], ["Nd", "8h", 0.1755, 0.6755, 0], ["Zn", "4b", 0, 0.5, 0.25], ["O", "4c", 0, 0, 0], ["O", "16l", 0.1438, 0.6438, 0.3693]], "relaxed_in": "BLYP", "starting_structure": "a measured one from the Crystallography Open Database", "before_relaxation": {"space_group": "I4/mcm", "cell": {"a": 6.775, "c": 11.548}, "sites": [["Ba", "4a", 0, 0, 0.25], ["Nd", "8h", 0.174, 0.674, 0], ["Zn", "4b", 0, 0.5, 0.25], ["O", "4c", 0, 0, 0], ["O", "16l", 0.146, 0.646, 0.369]]}}, "values": {"volume_Å3_per_atom": 15.67, "density_g_per_cm3": 6.73, "formation_energy_eV_per_atom": -2.839, "band_gap_eV": 3.22, "least_direct_gap_eV": 3.34, "magnetic_order_without_4f_moments": "none"}, "measured": ["Measured at an unlisted temperature: a = 6.775 Å and c = 11.548 Å (Müller-Buschbaum and Sonne, Journal of the Less Common Metals, 1990; COD 2002509). The relaxed volume is 6.4% larger. In the measured cell, the relaxed fractional coordinates put every atom within 0.03 Å of its measured place."], "notes_on_the_results": {"notes": ["Relaxed BaNd₂ZnO₅: space group I4/mcm, 18 atoms in the primitive cell, 15.67 Å³ per atom, 6.73 g/cm³", "Neighbours: Ba has 10 O (2 at 2.95 and 8 at 3.01 Å). Nd has 8 O (2 at 2.35, 2 at 2.55 and 4 at 2.70 Å). Zn has 4 O at 1.99 Å [ZnO₄, with angles of 90 and 120°]. O1 has 4 Nd at 2.55 Å and 2 Ba at 2.95 Å. O2 has 1 Zn at 1.99 Å, 3 Nd (1 at 2.35 and 2 at 2.70 Å) and 2 Ba at 3.01 Å. The shortest Nd–Zn distance is 3.42 Å, Nd–Nd 3.43 Å, Ba–Zn 3.45 Å and Ba–Nd 3.90 Å.", "Formation energy: −2.839 eV per atom, from bcc Ba (space group Im-3m), double hcp Nd (space group P6_3/mmc), hcp Zn (space group P6_3/mmc) and O₂ molecules.", "Magnetism: no moments survive from a start with parallel spins. Nd's 4f moment is left out, since its 4f electrons are held in the core.", "Band gap (BLYP): 3.22 eV, indirect, from Γ to the zone-boundary point k = (0, 0, 1). The least direct gap is 3.34 eV, at the zone-boundary point k = (0, 0, 1). Here k is in the reciprocal axes of the conventional cell."]}, "run_times": {"this_calculation": ["The learned potential PET-OMat, first guess at the structure, which DFT may not use (18 atoms): 9 s on 4 vCPUs (AMD EPYC).", "Our DFT code, BLYP single point, 2 runs (18 atoms): 6 s (128 k-points) and 7 s (32 k-points, spin-polarised) on 4 vCPUs (AMD EPYC).", "Our DFT code, BLYP relaxation (18 atoms, 32 k-points, 7 steps): 23 s on 4 vCPUs (AMD EPYC).", "Our DFT code, BLYP single point with band energies, 2 runs (18 atoms, 32 k-points): 10 s (bands at 42 k-points) and 10 s (bands at 11 k-points) on 4 vCPUs (AMD EPYC).", "Together these used 4.3 vCPU-minutes."]}}